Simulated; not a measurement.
{"formula": "Rb2VCl4F2", "space_group": "C2/m", "property": "electric field gradients and quadrupole couplings", "method": {"name": "r²SCAN+U+rVV10 (U = 1 eV on V)", "program": "dft", "known_error": "In our tests on 74 crystals, none a known magnet or with a U, 83 quadrupole couplings lay typically 10% from the measured ones, but small ones can be far off, and in four salts with nearly degenerate d orbitals Fe's Mössbauer splittings were mostly 1.6 to 3 times too large."}, "notes": ["The gradients are for atoms at rest. Vzz is the tensor's principal value of largest size. A coupling is the size of eQVzz/h, for the isotope's tabulated quadrupole moment Q (Stone, IAEA, INDC(NDS)-0833, 2021). A site's number counts its element's sites in the structure's order.", "The gradients are those of the magnetic state, whose order, uneven filling of the orbitals or slight distortion can give a site a gradient or an asymmetry that the structure's symmetry forbids. Where it makes a site's atoms differ, the largest is given. An NQR line leaves out the hyperfine field of that order, which would split it.", "The remaining notes are on the crystal's structure and ground state.", "In our tests on five chlorides and bromides, the gap in r²SCAN with a U was up to 1.5 eV too narrow. We have tested no fluoride, whose gap may be several eV too narrow.", "r²SCAN+U+rVV10 can choose the wrong magnetic order, or give one to a crystal that really has none.", "A U can give moments to a compound with one d electron that really has none, as it does the metal SrVO₃, and VO₂, whose ions really pair."], "caution": "The crystal's structure or ground state is in some doubt; see the notes after the results.", "structure": {"cell": {"a": 8.958, "b": 9.88, "c": 6.651, "beta": 132.01}, "sites": [["Rb", "4g", 0, 0.2201, 0], ["V", "2c", 0, 0, 0.5], ["Cl", "4h", 0, 0.2383, 0.5], ["Cl", "4i", 0.2752, 0, 0.9692], ["F", "4i", 0.1622, 0, 0.4331]], "relaxed_in": "r²SCAN+U+rVV10 (U = 1 eV on V)", "starting_structure": "a calculated one, made by putting other elements into a structure from the Materials Project or the Crystallography Open Database and relaxing it with the learned potential PET-OMat"}, "values": {"sites": {"Rb": {"Vzz_1e21_V_per_m2": -1.13, "asymmetry": 0.43, "isotope": "87Rb", "quadrupole_coupling_size_MHz": 3.64, "highest_NQR_line_MHz": 1.88}, "V": {"Vzz_1e21_V_per_m2": 0.6, "asymmetry": 0.71, "isotope": "51V", "quadrupole_coupling_size_MHz": 0.755, "highest_NQR_line_MHz": 0.153}, "Cl1": {"Vzz_1e21_V_per_m2": 11.1, "asymmetry": 0.24, "Vzz_axis": "along b (towards a neighbouring V)", "isotope": "35Cl", "quadrupole_coupling_size_MHz": 21.9, "highest_NQR_line_MHz": 11.0}, "Cl2": {"Vzz_1e21_V_per_m2": 11.2, "asymmetry": 0.2, "Vzz_axis": "towards a neighbouring V", "isotope": "35Cl", "quadrupole_coupling_size_MHz": 22.1, "highest_NQR_line_MHz": 11.1}, "F": {"Vzz_1e21_V_per_m2": 4.31, "asymmetry": 0.07}}}, "ground_state": {"method": "r²SCAN+U+rVV10", "program": "dft", "energy_above_hull_meV_per_atom": 0, "magnetic_order": "antiferromagnetic"}, "notes_on_the_results": {"notes": ["By Löwdin's projections, Cl1's p orbital along the axis of Vzz holds 1.71 electrons, and the two across it 1.92 each on average; Cl2's p orbital along the axis of Vzz holds 1.71 electrons, and the two across it 1.92 each on average. These counts move charge from anions to cations, so they compare only between sites with like neighbours, and to about 0.03 electron. In our tests such counts followed large changes of a gradient, but not always those of about 10%.", "The remaining notes are on the crystal's structure and ground state.", "The electrons with a U may settle in several states, and this is the lowest that a search found in this cell."]}, "run_times": {"this_property": ["r²SCAN+U+rVV10 single point with electric field gradients (18 atoms, 100 k-points, spin-polarised): 85 s on 16 vCPUs (Intel Xeon).", "r²SCAN+U+rVV10 single point (18 atoms, 100 k-points, spin-polarised): 30 s on 16 vCPUs (AMD EPYC).", "Together these used 31 vCPU-minutes."]}}